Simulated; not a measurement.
{"formula": "VRu2P", "space_group": "Cmcm", "property": "orbital make-up of the electronic states", "method": {"name": "r²SCAN, with Löwdin's projections of the states", "program": "our DFT code", "known_error": "In our tests on 61 crystals, our DFT code and VASP agreed within 0.05 eV on a centre and 1 point on a share nine times in ten, but another choice of orbitals often changes a share by 10 to 60% of itself, and typically moves a centre by 0.1 eV, or by 0.3 for an early metal's d and 0.7 for a metal's p."}, "notes": ["Our DFT code projects the states on free atoms' orbitals, made orthogonal by Löwdin's method, and our own script averages over energy, so counts and shares are approximate.", "A shell's centre is the mean energy of the middle 80% of its filled states, over all its element's atoms, and its marks are the means around their 10% and 90% points. Its count includes its share of the bonds, so a formally empty shell has one too.", "Energies are from the Fermi level, and states are counted down to −12 eV, or −17 for V 3d and P 3p. A shell may have gaps between its marks, so its centre is a mean and needn't be a level. Weight in a distant band can pull a mark far out, and the centre too.", "Densities of states are of both spins, and are converged to about 5%, except beside narrow peaks and in dips. Those at the Fermi level are averaged over about 0.1 eV, so beside a steep edge they take in its tail.", "The rest of the states lies in shells that aren't named, such as most elements' outer s, or in no orbital, as between the atoms. Most metals' empty p shells aren't projected on, so their neighbours' counts and shares take in part of that weight.", "The remaining notes are on the crystal's structure and ground state.", "r²SCAN can give a metal moments that are too large, or that the real one lacks, and can choose the wrong order."], "values": {"filled_shells": {"V 3d": {"electrons_per_atom": 3.8, "centre_eV": -2.13, "lower_mark_eV": -4.9, "upper_mark_eV": -0.4}, "Ru 4d": {"electrons_per_atom": 7.3, "centre_eV": -3.11, "lower_mark_eV": -5.9, "upper_mark_eV": -0.9}, "P 3p": {"electrons_per_atom": 3.4, "centre_eV": -5.76, "lower_mark_eV": -7.6, "upper_mark_eV": -2.1}}, "states_at_the_fermi_level_per_eV_per_atom": 0.59, "mean_states_per_eV_per_atom_in_ranges_from_the_fermi_level": {"−1.5 to 0 eV": 0.82, "−0.3 to 0 eV": 0.73, "0 to 0.3 eV": 0.42, "0 to 1.5 eV": 0.87}, "shares_at_the_fermi_level_percent": {"Ru 4d": 55, "V 3d": 34, "P 3p": 5, "the rest": 7}, "states_at_the_fermi_level_per_eV_per_atom_of_its_element": {"V 3d": 0.79, "Ru 4d": 0.65, "P 3p": 0.11}}, "structure": {"cell": {"a": 2.898, "b": 10.348, "c": 6.973}, "sites": [["V", "4c", 0, 0.0296, 0.25], ["Ru", "8f", 0, 0.3686, 0.0446], ["P", "4c", 0, 0.7461, 0.25]], "relaxed_in": "r²SCAN", "starting_structure": "a calculated one from the Alexandria database"}, "ground_state": {"method": "r²SCAN", "program": "our DFT code", "energy_above_hull_meV_per_atom": 98, "magnetic_order": "antiferromagnetic"}, "notes_on_the_results": {"notes": ["Within 1.5 eV of the Fermi level the density of states, per eV and atom and averaged over about 0.1 eV, is highest (1.28) at the upper end of that range. Within 1.5 eV of the Fermi level it is lowest (0.39) at +0.20 eV."]}, "run_times": {"this_property": ["Our DFT code, r²SCAN single point with density of states (16 atoms, 240 k-points, 1,610-point k-mesh for the density of states, spin-polarised): 81 s on 16 vCPUs (Intel Xeon)."]}}